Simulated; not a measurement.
{"formula": "AgCuIn2Se4", "space_group": "I-42m", "property": "plasma frequency and Fermi velocity", "method": {"name": "r²SCAN+rVV10", "program": "The DFT code and BoltzTraP2 26.3.1", "known_error": "In our tests on 28 metals, its plasma frequencies missed the measured ones by 13% in the median and were mostly too high, most of all in the magnets Fe and FeSn, at 1.7 and 2.6 times the measured."}, "notes": ["The remaining notes are on the crystal's structure and ground state.", "r²SCAN+rVV10 puts Cu's and Ag's filled d levels too high, so such a compound's gap is typically 0.6 to 1.1 eV too narrow, and can close."], "caution": "Some of these results are doubtful; see the notes after them.", "values": {"plasma_frequency_eV": null, "rms_fermi_velocity_1e5_m_per_s": null, "resistivity_times_mean_free_path_1e-16_ohm_m2": null}, "structure": {"cell": {"a": 5.921, "c": 11.774}, "sites": [["Ag", "2a", 0, 0, 0], ["Cu", "2b", 0, 0, 0.5], ["In", "4d", 0, 0.5, 0.25], ["Se", "8i", 0.2338, 0.2338, 0.3825]], "relaxed_in": "r²SCAN+rVV10", "starting_structure": "a calculated one from the Alexandria database"}, "ground_state": {"method": "r²SCAN+rVV10", "program": "dft", "energy_above_hull_meV_per_atom": 6, "magnetic_order": "none"}, "notes_on_the_results": {"notes": ["BoltzTraP2 interpolated the bands from 13022 irreducible k-points. The sums over the Fermi surface are at 300 K, without spin–orbit coupling. The plasma frequency is Drude's, unscreened. All electrons are taken to have one mean free path λ, which isn't calculated. Correlations that make electrons heavier are left out. The figures below failed a check, so they are only a guide, and aren't given as values.", "The plasma frequency is 0.17 eV in the ab plane and 0.15 along c, with a root mean square of 0.17. The root-mean-square velocity is 4.10 × 10⁵ m/s.", "The resistivity times λ is 8800 × 10⁻¹⁶ Ω m² in the ab plane and 12000 along c, with a harmonic mean of 9600. A product of over 999 isn't given as a value, since it is only rough, and the k-mesh's noise can make it far too low.", "With under 0.02 states per eV and atom at the Fermi level the sums are unsure, since the k-meshes may miss or misjudge such small pockets of carriers. The valence and conduction bands overlap by next to nothing, if at all, so the number of carriers depends strongly on the temperature.", "A plasma frequency under 0.2 eV may be mostly the k-mesh's noise."]}, "run_times": {"this_property": ["r²SCAN+rVV10 single point with band energies (8 atoms, 245 k-points, bands at 46 k-points): 24 s on 4 vCPUs (AMD EPYC).", "r²SCAN+rVV10 single point with band energies, 21 runs (8 atoms, 245 k-points): from 10 s (bands at 105 k-points) to 91 s (bands at 1,590 k-points) on 16 vCPUs, summing to 17 min.", "BoltzTraP2, band interpolation and Boltzmann transport, 5 runs (8 atoms, 4 bands): from 3 s (46 irreducible k-points) to 21 s (1,590 irreducible k-points) on 4 vCPUs (AMD EPYC), summing to 35 s.", "BoltzTraP2, band interpolation and Boltzmann transport, 2 runs (8 atoms, 4 bands): 93 s (4,641 irreducible k-points) and 15 min (13,022 irreducible k-points) on 32 vCPUs (AMD EPYC).", "Together these used 14 vCPU-hours."]}}